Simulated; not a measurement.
{"series": "H on the dangling bonds in a stack of GeO₂ on Ge(001) (model 2)", "what_changes": "the site", "about": "These values are gathered from the members' own records, and the series may have further members that aren't given here. A pair of members is compared in the methods that have both. The methods disagree on it if two put it in opposite orders, each by more than any stated margin, and it's otherwise too close to tell if one is within that margin. Signs are counted likewise. A percentage is null where the mean size is within the margin. Agreement between methods doesn't show that they're right.", "quantities": [{"quantity": "the binding energy against the free atoms or radicals, in eV, with the Fermi level at mid-gap in Ge", "methods_and_checks": ["Plane-wave PAW DFT, with waves that fade out about a cutoff of 510 eV and end at 561, the one k-point (¼, ¼, ¼) and 0.01 eV of Gaussian smearing. The meta-GGA r²SCAN and the screened hybrid HSE06 each relaxed all the atoms, at a fixed lattice. The learned potential PET-MAD proposed the forms. Each defect is in its lowest held charge, and a group such as OH is whole unless a note says otherwise. A layer's band edges are calculated apart, in the same functional on a k-mesh, and lined up by the potential at its inner atoms. They are the bulk material's, and lack a thin layer's confinement, though a monolayer's are those of the lone sheet. A crystal's have r²SCAN's shift from spin–orbit coupling, which nothing else has, and a glass's lie in the tails of its bands. Against 10 measured activation energies of H₂'s reaction with dangling bonds and of the H's loss, with zero-point terms, HSE06 was 0.35 eV off on average (16% of their size). That missed our marks, but beat predicting no change between like cases. The others' mean misses were: HISS 0.36 eV (17%), r²SCAN 0.39 eV (18%). At the Si and Ge of a channel, its barriers counted from H₂ in the gas were on average 0.33 eV too low (21%), and its energies to free an H atom 0.48 eV too high (18%). Some of the measured barriers count from H₂ dissolved in the oxide, which could move that first error by 0.1 eV (6%) either way. Those are all in Si, SiGe, SiC or SiO₂, and no other material's, passivant's or step's energy was checked. r²SCAN's anharmonic X–H stretches were on average 2.6% from 12 measured ones, some of them on free surfaces. That failed our check, as it did no better between like cases than predicting no change. Against 10 measured levels of dangling bonds at Si and SiC under SiO₂, HSE06 was 0.58 eV off on average (28% of the gap). That failed our check, as it did no better between like cases than predicting no change. On Si its +1/0 levels were on average 0.31 eV too low (28%), and its 0/−1 levels 0.13 eV too high (12%). On SiC those of a C adatom over a second-layer C, which may not be the measured centre, were 2.01 eV too high (62%). Against 46 measured levels of main-group defects in bulk crystals, placed in the middle of such stacks' channels, HSE06 gave a value for 43, and was 0.13 eV off on average (7% of the gap). That missed our marks, but beat predicting no change between like cases. Against 24 measured levels of transition metals placed likewise, HSE06 was 0.18 eV off on average (13% of the gap). That passed our check. Against 9 measured levels in insulators, which are less surely assigned, HSE06 gave a value for 7, and was 0.54 eV off on average (8% of the insulator's calculated gap), mostly too low. That missed our marks, but beat predicting no change between like cases. Against 36 measured valence offsets at insulators, HSE06 was 0.73 eV off on average (36% of their size), mostly too low. That missed our marks, but beat predicting no change between like cases. HSE06's isotropic hyperfine couplings were a median of 22% from 9 measured ones. That missed our marks, but beat predicting no change between like cases. For GeO₂ on Ge(001) (model 2), the HSE06 barrier for holes from Ge into amorphous GeO₂, as a mean over its interfaces, is 0.71 eV (18%) under the median of 3 laboratories' measurements, which span 0.9 eV. "], "members": [{"member": "a dangling bond on Ge, backed by three Ge, at H103, 0.0 Å into the Ge from interface 2, Ge(001) under GeO₂", "note": "At mid-gap HSE06 has the charge −1 when bare, and 0 with the passivant.", "HSE06": 2.7, "HISS": 2.96, "r²SCAN": 2.73}, {"member": "a dangling bond on Ge, backed by three Ge, at H98, 2.3 Å into the Ge from interface 1, Ge(001) under GeO₂", "note": "At mid-gap HSE06 has the charge −1 when bare, and 0 with the passivant.", "HSE06": 2.78, "HISS": 3.01, "r²SCAN": 2.81}, {"member": "a dangling bond on Ge, backed by two O and one Ge, at H100, 1.2 Å into the amorphous GeO₂ from interface 1, Ge(001) under GeO₂", "note": "At mid-gap HSE06 has the charge +1 when bare, and 0 with the passivant.", "HSE06": 2.95, "HISS": 3.08, "r²SCAN": 3.06}, {"member": "a dangling bond on O, backed by one Ge, at H105, 4.3 Å into the amorphous GeO₂ from interface 2, Ge(001) under GeO₂", "note": "At mid-gap HSE06 has the charge −1 when bare, and 0 with the passivant.", "HSE06": 4.0, "HISS": 4.27, "r²SCAN": 3.88}], "agreement": {"margin": 0.05, "all methods": {"on_each_member's_sign": {"agree": 4, "disagree": 0}, "on_each_pair's_order": {"agree": 5, "disagree": 0, "too_close_to_tell": 1}}, "HISS against HSE06": {"on_each_member's_sign": {"agree": 4, "disagree": 0}, "on_each_pair's_order": {"agree": 5, "disagree": 0, "too_close_to_tell": 1}, "mean_difference": 0.222, "mean_absolute_difference_as_percent_of_the_mean_size": 7.2, "mean_absolute_difference_in_changes_between_members_as_percent_of_their_mean_size": 11.1}, "r²SCAN against HSE06": {"on_each_member's_sign": {"agree": 4, "disagree": 0}, "on_each_pair's_order": {"agree": 6, "disagree": 0}, "mean_difference": 0.0125, "mean_absolute_difference_as_percent_of_the_mean_size": 2.3, "mean_absolute_difference_in_changes_between_members_as_percent_of_their_mean_size": 17.0}}}, {"quantity": "the energy that passivation takes up, in eV, with atoms exchanged with their elements and the Fermi level at mid-gap in Ge", "methods_and_checks": ["Plane-wave PAW DFT, with waves that fade out about a cutoff of 510 eV and end at 561, the one k-point (¼, ¼, ¼) and 0.01 eV of Gaussian smearing. The meta-GGA r²SCAN and the screened hybrid HSE06 each relaxed all the atoms, at a fixed lattice. The learned potential PET-MAD proposed the forms. Each defect is in its lowest held charge, and a group such as OH is whole unless a note says otherwise. A layer's band edges are calculated apart, in the same functional on a k-mesh, and lined up by the potential at its inner atoms. They are the bulk material's, and lack a thin layer's confinement, though a monolayer's are those of the lone sheet. A crystal's have r²SCAN's shift from spin–orbit coupling, which nothing else has, and a glass's lie in the tails of its bands. Against 10 measured activation energies of H₂'s reaction with dangling bonds and of the H's loss, with zero-point terms, HSE06 was 0.35 eV off on average (16% of their size). That missed our marks, but beat predicting no change between like cases. The others' mean misses were: HISS 0.36 eV (17%), r²SCAN 0.39 eV (18%). At the Si and Ge of a channel, its barriers counted from H₂ in the gas were on average 0.33 eV too low (21%), and its energies to free an H atom 0.48 eV too high (18%). Some of the measured barriers count from H₂ dissolved in the oxide, which could move that first error by 0.1 eV (6%) either way. Those are all in Si, SiGe, SiC or SiO₂, and no other material's, passivant's or step's energy was checked. r²SCAN's anharmonic X–H stretches were on average 2.6% from 12 measured ones, some of them on free surfaces. That failed our check, as it did no better between like cases than predicting no change. Against 10 measured levels of dangling bonds at Si and SiC under SiO₂, HSE06 was 0.58 eV off on average (28% of the gap). That failed our check, as it did no better between like cases than predicting no change. On Si its +1/0 levels were on average 0.31 eV too low (28%), and its 0/−1 levels 0.13 eV too high (12%). On SiC those of a C adatom over a second-layer C, which may not be the measured centre, were 2.01 eV too high (62%). Against 46 measured levels of main-group defects in bulk crystals, placed in the middle of such stacks' channels, HSE06 gave a value for 43, and was 0.13 eV off on average (7% of the gap). That missed our marks, but beat predicting no change between like cases. Against 24 measured levels of transition metals placed likewise, HSE06 was 0.18 eV off on average (13% of the gap). That passed our check. Against 9 measured levels in insulators, which are less surely assigned, HSE06 gave a value for 7, and was 0.54 eV off on average (8% of the insulator's calculated gap), mostly too low. That missed our marks, but beat predicting no change between like cases. Against 36 measured valence offsets at insulators, HSE06 was 0.73 eV off on average (36% of their size), mostly too low. That missed our marks, but beat predicting no change between like cases. HSE06's isotropic hyperfine couplings were a median of 22% from 9 measured ones. That missed our marks, but beat predicting no change between like cases. For GeO₂ on Ge(001) (model 2), the HSE06 barrier for holes from Ge into amorphous GeO₂, as a mean over its interfaces, is 0.71 eV (18%) under the median of 3 laboratories' measurements, which span 0.9 eV. "], "members": [{"member": "a dangling bond on Ge, backed by three Ge, at H103, 0.0 Å into the Ge from interface 2, Ge(001) under GeO₂", "note": "At mid-gap HSE06 has the charge −1 when bare, and 0 with the passivant.", "HSE06": -0.44, "HISS": -0.69, "r²SCAN": -0.4}, {"member": "a dangling bond on Ge, backed by three Ge, at H98, 2.3 Å into the Ge from interface 1, Ge(001) under GeO₂", "note": "At mid-gap HSE06 has the charge −1 when bare, and 0 with the passivant.", "HSE06": -0.51, "HISS": -0.75, "r²SCAN": -0.48}, {"member": "a dangling bond on Ge, backed by two O and one Ge, at H100, 1.2 Å into the amorphous GeO₂ from interface 1, Ge(001) under GeO₂", "note": "At mid-gap HSE06 has the charge +1 when bare, and 0 with the passivant.", "HSE06": -0.68, "HISS": -0.82, "r²SCAN": -0.73}, {"member": "a dangling bond on O, backed by one Ge, at H105, 4.3 Å into the amorphous GeO₂ from interface 2, Ge(001) under GeO₂", "note": "At mid-gap HSE06 has the charge −1 when bare, and 0 with the passivant.", "HSE06": -1.73, "HISS": -2.01, "r²SCAN": -1.55}], "agreement": {"margin": 0.05, "all methods": {"on_each_member's_sign": {"agree": 4, "disagree": 0}, "on_each_pair's_order": {"agree": 6, "disagree": 0}}, "HISS against HSE06": {"on_each_member's_sign": {"agree": 4, "disagree": 0}, "on_each_pair's_order": {"agree": 6, "disagree": 0}, "mean_difference": -0.227, "mean_absolute_difference_as_percent_of_the_mean_size": 27.1, "mean_absolute_difference_in_changes_between_members_as_percent_of_their_mean_size": 10.6}, "r²SCAN against HSE06": {"on_each_member's_sign": {"agree": 4, "disagree": 0}, "on_each_pair's_order": {"agree": 6, "disagree": 0}, "mean_difference": 0.05, "mean_absolute_difference_as_percent_of_the_mean_size": 8.9, "mean_absolute_difference_in_changes_between_members_as_percent_of_their_mean_size": 17.3}}}]}